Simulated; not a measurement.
{"formula": "CaPd12Bi3", "space_group": "P4/mmm", "property": "electric field gradients and quadrupole couplings", "method": {"name": "r²SCAN", "program": "our DFT code", "known_error": "In our tests on 74 crystals, 83 quadrupole couplings of various elements lay typically 10% from the measured ones, and within 25% four times in five, though small ones can be far off."}, "notes": ["The gradients are for atoms at rest. Vzz is the tensor's principal value of largest size. A coupling is the size of eQVzz/h, for the isotope's tabulated quadrupole moment Q (Stone, IAEA, INDC(NDS)-0833, 2021, and for Bi arXiv:2503.19488). A site's number counts its element's sites in the structure's order. The gradients are calculated with harder PAW data than usual, which can change the gradients at elements other than Bi by about a tenth.", "Spin–orbit coupling is left out, which can move the gradients at and beside Bi. In our tests it moved some heavy elements' by next to nothing, and Bi's in Bi₂Se₃ by over half."], "caution": "Some of these results are doubtful; see the notes after them.", "values": {"sites": {"Ca": {"Vzz_1e21_V_per_m2": 0.73, "asymmetry": 0.0, "isotope": "43Ca", "quadrupole_coupling_size_MHz": 0.724, "highest_NQR_line_MHz": 0.155}, "Pd1": {"Vzz_1e21_V_per_m2": -6.95, "asymmetry": 0.0, "isotope": "105Pd", "quadrupole_coupling_size_MHz": 111, "highest_NQR_line_MHz": 33.3}, "Pd2": {"Vzz_1e21_V_per_m2": -8.22, "asymmetry": 0.0, "isotope": "105Pd", "quadrupole_coupling_size_MHz": 131, "highest_NQR_line_MHz": 39.3}, "Pd3": {"Vzz_1e21_V_per_m2": -8.76, "asymmetry": 0.0, "isotope": "105Pd", "quadrupole_coupling_size_MHz": 140, "highest_NQR_line_MHz": 41.9}, "Pd4": {"Vzz_1e21_V_per_m2": -8.25, "asymmetry": 0.14, "isotope": "105Pd", "quadrupole_coupling_size_MHz": 132, "highest_NQR_line_MHz": 39.4}, "Pd5": {"Vzz_1e21_V_per_m2": -7.98, "asymmetry": 0.02, "isotope": "105Pd", "quadrupole_coupling_size_MHz": 127, "highest_NQR_line_MHz": 38.2}, "Bi1": {"Vzz_1e21_V_per_m2": 1.94, "asymmetry": 0.0, "Vzz_axis": "along c", "isotope": "209Bi", "quadrupole_coupling_size_MHz": 19.8, "highest_NQR_line_MHz": 3.3}, "Bi2": {"Vzz_1e21_V_per_m2": -0.46, "asymmetry": 0.0, "Vzz_axis": "along c", "isotope": "209Bi", "quadrupole_coupling_size_MHz": 4.65, "highest_NQR_line_MHz": 0.775}}}, "structure": {"cell": {"a": 4.099, "c": 16.363}, "sites": [["Ca", "1a", 0, 0, 0], ["Pd", "1c", 0.5, 0.5, 0], ["Pd", "1d", 0.5, 0.5, 0.5], ["Pd", "2h", 0.5, 0.5, 0.2552], ["Pd", "4i", 0, 0.5, 0.1269], ["Pd", "4i", 0, 0.5, 0.3754], ["Bi", "1b", 0, 0, 0.5], ["Bi", "2g", 0, 0, 0.2442]], "relaxed_in": "r²SCAN", "starting_structure": "a calculated one from the Alexandria database"}, "ground_state": {"method": "r²SCAN", "program": "our DFT code", "energy_above_hull_meV_per_atom": 15, "magnetic_order": "none"}, "notes_on_the_results": {"notes": ["At Bi1, a coarser mesh of k-points changes the gradient by 15%.", "At Bi2, a coarser mesh of k-points changes the gradient by 9%.", "By Löwdin's projections, Bi1's p orbital along the axis of Vzz holds 0.98 electrons, and the two across it 1.00 each on average; Bi2's p orbital along the axis of Vzz holds 1.00 electrons, and the two across it 1.00 each on average. These counts move charge from anions to cations, so they compare only between sites with like neighbours, and to about 0.03 electron. In our tests an imbalance of under 0.2 electron followed the gradient poorly.", "The gradient at Pd1, Pd2, Pd3, Pd4 and Pd5 is what is left of large parts that cancel. In our repeats of gradients over 0.3 × 10²¹ V/m² that passed our other checks, our DFT code's and VASP's sizes differed by over a quarter at 3 of 36 sites of Pd and 12 of 55 of Pt.", "At Ca, Pd1, Pd2, Pd3, Pd4 and Pd5, a coarser mesh of k-points may change the gradient by up to a quarter, or by 0.04 × 10²¹ V/m² where it is small."]}, "run_times": {"this_property": ["Our DFT code, r²SCAN single point with electric field gradients (16 atoms, 676 k-points, 800 eV cutoff): 54 s on 16 vCPUs (Intel Xeon).", "Our DFT code, r²SCAN single point with electric field gradients (16 atoms, 324 k-points, 800 eV cutoff): 1.9 min on 4 vCPUs (Intel Xeon).", "Our DFT code, r²SCAN single point (16 atoms, 768 k-points): 22 s on 16 vCPUs (AMD EPYC).", "Together these used 28 vCPU-minutes."]}}